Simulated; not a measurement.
{"molecule": "FeF", "what": "How iron monofluoride ionises, takes up an electron and breaks into ions, in the gas", "formula": "FFe", "about": "Each species is calculated as one molecule in vacuum, in its lowest form found. Molecules are chosen to fill series, and some have never been made.", "series": ["The ions of MF, in the gas", "The ions of FeX, in the gas", "The ions of FeFₙ, in the gas", "The ions of FeF(CO)ₙ, in the gas", "Ions by the loss of F from MF, in the gas", "Ions by the loss of X from FeX, in the gas", "Ions by the loss of F from FeFₙ, in the gas", "Ions by the loss of F from FeF(CO)ₙ, in the gas"], "method": {"program": "PySCF 2.15.1, with density fitting. Our own code converges most of its orbitals, by direct minimisation, moves the atoms, and does some of its sums in a faster order.", "structures": "Relaxed in ωB97X-D3(BJ) and def2-TZVP (def2-SVP on C and H past 12 atoms), with core potentials beyond Kr, and with diffuse s and p functions for an anion. Differences of its forces gave the harmonic vibrations. Hirshfeld's charges and spins rest on spherical, spin-restricted Hartree–Fock atoms in their ground configurations, with fractional fillings.", "search": "A neutral's shapes, conformers and spins were searched with the learned potential OrbMol-v2, and then with DFT. Each ion was relaxed in its likely spins, first in def2-SVP, from the neutral's structure, from forms that the potential proposed and, with up to 8 atoms, from stretched and bent ones. It's the lowest form that any start reached, even if its bonds changed. Other isomers weren't searched for, and may lie lower.", "energies": "Differences of single points on those structures, with all electrons and scalar relativity (X2C), in x2c-TZVPPall with diffuse s, p and d functions (on H, x2c-TZVPall with a diffuse s). Each electronic state is the lowest found in ωB97X-D3(BJ), and the other methods start from it. Open shells are unrestricted, and so is a singlet where that was found to lower it. The main method is ωB97M-V, whose VV10 term is added after convergence, and B2GP-PLYP is a double hybrid. Each species has the spin that is lowest in ωB97M-V, unless all three other functionals put another lower. PBE0, and r²SCAN more so, tend to spread a hole or an extra electron too widely, which makes such ions too stable. An anion counts only if it holds its electron, in ωB97M-V and at its own structure, since the energy of one that doesn't depends on the basis.", "CCSD(T)": "On BHandHLYP's determinant of the same state, in x2c-QZVPPall with diffuse s to f functions (on H, x2c-TZVPPall with diffuse s and p). The empty orbitals are cut to the natural ones with fillings over about 10⁻⁴, and MP2 adds the rest. The valence is correlated, with the outer core of groups 1 to 12 and the filled d shell of groups 13 and 14. It isn't extrapolated to a complete basis.", "shared_terms": "Every method's value includes the same spin–orbit shift, from two-component X2C with Boettger's screening, in a split-valence basis, with 30% exact and 70% non-collinear Slater exchange, whose spin part is scaled where a transition metal's spin would otherwise change. In tests that scaling itself lowered a state by up to 0.14 eV (2% of an ionisation energy), and which states had it isn't recorded. The shift can also miss much of a degenerate level's lowering, which matters most in small radicals of heavy metals. Adiabatic values and thresholds are for 0 K, with the same unscaled zero-point energies. Vertical ones have none. An affinity is positive where the anion lies below the neutral.", "neutrals_whose_search_was_refined_in_PBE0-D3(BJ)_in_dft": ["FeF"]}, "checks_against_measurements": ["On 24 measured vertical ionisation energies of transition metals' compounds (d⁰ and d¹⁰ halides and oxides, metallocenes and two carbonyls), ωB97M-V is off by a mean of 0.22 eV (2.3%), which passes the limit of 5% that was set beforehand, as do its trends. It had no case like this one, so this counts as unchecked.", "On 23 measured adiabatic ionisation energies of transition metals' compounds (small oxides, carbonyls, Cp compounds and three monofluorides), ωB97M-V is off by a mean of 0.22 eV (2.9%), which passes the limit of 5% that was set beforehand, as do its trends. It had no case like this one, so this counts as unchecked.", "On 36 measured adiabatic electron affinities of transition metals' compounds (mostly oxides and carbonyls, with only two halides), ωB97M-V is off by a mean of 0.20 eV (9.8%), which passes the limit of 12% that was set beforehand, as do its trends. It had no case like this one, so this counts as unchecked.", "On 14 measured vertical detachment energies (two thirds of them of metal halides' closed-shell anions), ωB97M-V is off by a mean of 0.13 eV (2.7%), but that is too few to judge. It gave no value for 1 more. Its mean signed error is -2.0%, and its largest is 0.22 eV. Its differences between related molecules are 17% off, and 5 of the 5 that are clearly not zero have the right sign. The other methods' mean errors are PBE0-D3(BJ) 11.1% on 14, r²SCAN-D4 15.0% on 14, B2GP-PLYP-D3(BJ) 5.4% on 14, CCSD(T) 1.2% on 14.", "On 16 measured thresholds of dissociative ionisation (of halomethanes, three hydrides and three carbonyls), ωB97M-V is off by a mean of 0.25 eV (2.1%), which passes the limit of 3% that was set beforehand, as do its trends. It had no case like this one, so this counts as unchecked.", "Vertical affinities and the other thresholds have no check of their own."], "check_of_the_search": "120 of these molecules, of up to 25 atoms, were drawn at random and calculated again from other starts, with twice the search. Of 63 main-group ones, 59 kept their ionisation energies and adiabatic affinity within 0.05 eV (about 0.5% of an ionisation energy), and in 1 a value changed by over 0.2 eV or only one search found the ion. Of 57 with a transition metal, 54 kept their ionisation energies and adiabatic affinity within 0.05 eV (about 0.5% of an ionisation energy), and in none a value changed by over 0.2 eV or only one search found the ion.", "check_in_a_second_code": "Psi4 1.11 repeated ωB97M-V's single points for 56 small molecules drawn at random, from its own first guess and with no search for the electronic state. Of 99 adiabatic ionisation energies and affinities, 88 agree within 0.02 eV (about 0.2% of an ionisation energy, or 1% of an affinity), and 9 differ by over 0.1 eV. In 8 of those Psi4's total energies are the higher, as they would be if it stopped in a higher state. The median difference is 0.3 meV. ", "doubts": ["Some of these results are doubtful; see the notes after them."], "ionisation": {"vertical_ionisation_energy": {"eV": {"ωB97M-V": 8.17, "PBE0-D3(BJ)": 8.37, "r²SCAN-D4": 8.44, "B2GP-PLYP-D3(BJ)": 8.32, "CCSD(T)": 8.36}, "agreement": "They agree on its sign, and span 0.27 eV (3% of ωB97M-V's).", "of_which_eV": {"spin–orbit": 0.0}}, "adiabatic_ionisation_energy": {"eV": {"ωB97M-V": 8.07, "PBE0-D3(BJ)": 8.26, "r²SCAN-D4": 8.31, "B2GP-PLYP-D3(BJ)": 8.22, "CCSD(T)": 8.25}, "agreement": "They agree on its sign, and span 0.24 eV (3% of ωB97M-V's).", "of_which_eV": {"zero-point": 0.01, "spin–orbit": 0.0}}, "the_ion's_relaxation_from_the_neutral's_structure_in_ωB97M-V_eV": -0.11, "the_orbital_that_is_emptied_in_ωB97M-V": {"percent_on": {"Fe 4s": 78, "F 2p": 5, "beyond the free atoms' filled and partly filled shells": 13}, "rms_radius_Å": 1.6, "without_that_electron_it_is_a": "quintet"}}, "attachment": {"vertical_electron_affinity": {"eV": {"ωB97M-V": 1.5, "PBE0-D3(BJ)": 1.28, "r²SCAN-D4": 1.38, "B2GP-PLYP-D3(BJ)": 1.28, "CCSD(T)": 1.41}, "agreement": "They agree on its sign, and span 0.22 eV (15% of ωB97M-V's).", "of_which_eV": {"spin–orbit": 0.0}}, "adiabatic_electron_affinity": {"eV": {"ωB97M-V": 1.54, "PBE0-D3(BJ)": 1.3, "r²SCAN-D4": 1.39, "B2GP-PLYP-D3(BJ)": 1.32, "CCSD(T)": 1.43}, "agreement": "They agree on its sign, and span 0.24 eV (16% of ωB97M-V's).", "of_which_eV": {"zero-point": 0.01, "spin–orbit": 0.0}}, "anion's_vertical_detachment_energy": {"eV": {"ωB97M-V": 1.57, "PBE0-D3(BJ)": 1.35, "r²SCAN-D4": 1.45, "B2GP-PLYP-D3(BJ)": 1.35, "CCSD(T)": 1.48}, "agreement": "They agree on its sign, and span 0.22 eV (14% of ωB97M-V's).", "of_which_eV": {"spin–orbit": 0.0}}, "the_ion's_relaxation_from_the_neutral's_structure_in_ωB97M-V_eV": -0.03, "the_extra_electron's_orbital_in_the_relaxed_anion_in_ωB97M-V": {"percent_on": {"Fe 4s": 79, "Fe 3d": 12, "beyond the free atoms' filled and partly filled shells": 8}, "rms_radius_Å": 2.1, "without_that_electron_it_is_a": "sextet"}}, "breaking": {"a_threshold_is": "The least energy that an electron has to bring, for two parts at rest in their lowest forms. An ion can appear later than that, since no barrier or rate of breaking is calculated, and attachment happens only at the molecule's resonances, which aren't calculated either. A negative threshold means that the step gives out energy. To break a bond into neutrals or an ion pair, an electron usually has to excite the molecule first, which can take several eV more than the energy given. Only the breaks that are listed were calculated, and another, such as one within a ligand or the loss of H2 or HX, may need less.", "breaks": [{"parts": [{"species": "Fe", "name": "iron atom", "spins": {"Fe": "quintet", "Fe⁺": "sextet", "Fe⁻": "quartet"}, "in_ωB97M-V_eV": {"adiabatic ionisation energy": 8.07, "adiabatic electron affinity": 0.11}}, {"species": "F", "name": "fluorine atom", "spins": {"F": "doublet", "F⁺": "triplet", "F⁻": "singlet"}, "in_ωB97M-V_eV": {"adiabatic ionisation energy": 17.43, "adiabatic electron affinity": 3.34}}], "thresholds": [{"bond dissociation energy at 0 K": "FeF → Fe + F", "eV": {"ωB97M-V": 4.49, "PBE0-D3(BJ)": 4.76, "r²SCAN-D4": 5.06, "B2GP-PLYP-D3(BJ)": 4.59, "CCSD(T)": 4.71}, "agreement": "They agree on its sign, and span 0.57 eV (13% of ωB97M-V's).", "of_which_eV": {"zero-point": -0.04, "spin–orbit": 0.0}}, {"dissociative ionisation": "e⁻ + FeF → Fe⁺ + F + 2 e⁻", "eV": {"ωB97M-V": 12.56, "PBE0-D3(BJ)": 12.42, "r²SCAN-D4": 12.8, "B2GP-PLYP-D3(BJ)": 12.39, "CCSD(T)": 12.58}, "agreement": "They agree on its sign, and span 0.41 eV (3% of ωB97M-V's).", "of_which_eV": {"zero-point": -0.04, "spin–orbit": 0.0}, "dissociation_energy_of_FeF⁺_into_these_in_ωB97M-V_eV": 4.49}, {"dissociative ionisation": "e⁻ + FeF → Fe + F⁺ + 2 e⁻", "eV": {"ωB97M-V": 21.92, "PBE0-D3(BJ)": 22.19, "r²SCAN-D4": 22.58, "B2GP-PLYP-D3(BJ)": 21.96, "CCSD(T)": 22.03}, "agreement": "They agree on its sign, and span 0.66 eV (3% of ωB97M-V's).", "of_which_eV": {"zero-point": -0.04, "spin–orbit": 0.0}, "dissociation_energy_of_FeF⁺_into_these_in_ωB97M-V_eV": 13.85}, {"dissociative attachment": "e⁻ + FeF → Fe⁻ + F", "eV": {"ωB97M-V": 4.38, "PBE0-D3(BJ)": 4.53, "r²SCAN-D4": 4.59, "B2GP-PLYP-D3(BJ)": 4.53, "CCSD(T)": 4.78}, "agreement": "They agree on its sign, and span 0.40 eV (9% of ωB97M-V's).", "of_which_eV": {"zero-point": -0.04, "spin–orbit": 0.0}, "dissociation_energy_of_FeF⁻_into_these_in_ωB97M-V_eV": 5.92}, {"dissociative attachment": "e⁻ + FeF → Fe + F⁻", "eV": {"ωB97M-V": 1.16, "PBE0-D3(BJ)": 1.54, "r²SCAN-D4": 1.77, "B2GP-PLYP-D3(BJ)": 1.24, "CCSD(T)": 1.36}, "agreement": "They agree on its sign, and span 0.61 eV (53% of ωB97M-V's).", "of_which_eV": {"zero-point": -0.04, "spin–orbit": 0.0}, "dissociation_energy_of_FeF⁻_into_these_in_ωB97M-V_eV": 2.7}, {"ion pair": "e⁻ + FeF → Fe⁺ + F⁻ + e⁻", "eV": {"ωB97M-V": 9.23, "PBE0-D3(BJ)": 9.2, "r²SCAN-D4": 9.51, "B2GP-PLYP-D3(BJ)": 9.04, "CCSD(T)": 9.24}, "agreement": "They agree on its sign, and span 0.47 eV (5% of ωB97M-V's).", "of_which_eV": {"zero-point": -0.04, "spin–orbit": 0.0}}]}], "notes": ["In ωB97M-V the lowest dissociative ionisation here is e⁻ + FeF → Fe⁺ + F + 2 e⁻, at 12.56 eV. It's the lowest in the other methods too.", "In ωB97M-V the lowest dissociative attachment here is e⁻ + FeF → Fe + F⁻, at 1.16 eV. It's the lowest in the other methods too."]}, "structures": [{"species": "FeF", "spin": "sextet", "⟨S²⟩_in_ωB97M-V": 8.75, "spins_relaxed": ["quartet", "sextet"], "electronic_energies_of_other_low_spins_over_this_one_eV": {"quartet": {"ωB97M-V": 0.02, "PBE0-D3(BJ)": 0.34, "r²SCAN-D4": 0.31, "B2GP-PLYP-D3(BJ)": 0.34, "note": "This is a mixture of spins (⟨S²⟩ is 4.42 in ωB97M-V), so the pure quartet's gap may differ much."}}, "in_ωB97X-D3(BJ)": {"parts": [{"part": "Fe", "count": 1, "Hirshfeld_charge_e": 0.35, "Hirshfeld_spin": 4.8}, {"part": "F", "count": 1, "distances_Å": {"Fe–F": 1.783}, "Hirshfeld_charge_e": -0.35, "Hirshfeld_spin": 0.2}], "zero_point_energy_eV": 0.041, "harmonic_wavenumbers_cm⁻¹": "654", "atoms_Å": "Fe 0.000 0.000 0.000; F 0.115 0.501 1.707"}}, {"species": "FeF⁺", "spin": "quintet", "⟨S²⟩_in_ωB97M-V": 6.01, "spins_relaxed": ["triplet", "quintet", "septet"], "starts_relaxed": {"by DFT": 6}, "in_ωB97X-D3(BJ)": {"parts": [{"part": "Fe", "count": 1, "Hirshfeld_charge_e": 1.18, "Hirshfeld_spin": 3.73}, {"part": "F", "count": 1, "distances_Å": {"Fe–F": 1.696}, "Hirshfeld_charge_e": -0.18, "Hirshfeld_spin": 0.27}], "zero_point_energy_eV": 0.049, "harmonic_wavenumbers_cm⁻¹": "791", "atoms_Å": "Fe 0.000 0.000 0.000; F 0.120 0.456 1.629"}}, {"species": "FeF⁻", "spin": "quintet", "⟨S²⟩_in_ωB97M-V": 6.02, "spins_relaxed": ["singlet", "triplet", "quintet"], "starts_relaxed": {"by DFT": 6}, "in_ωB97X-D3(BJ)": {"parts": [{"part": "Fe", "count": 1, "Hirshfeld_charge_e": -0.56, "Hirshfeld_spin": 3.89}, {"part": "F", "count": 1, "distances_Å": {"Fe–F": 1.849}, "Hirshfeld_charge_e": -0.44, "Hirshfeld_spin": 0.11}], "zero_point_energy_eV": 0.033, "harmonic_wavenumbers_cm⁻¹": "527", "atoms_Å": "Fe 0.000 0.000 0.000; F 0.107 0.491 1.779"}}], "notes_on_the_results": {"doubts": ["ωB97M-V is 0.40 eV from CCSD(T) for e⁻ + FeF → Fe⁻ + F, so the main value is unsure.", "The quartet of FeF lies too close to its sextet to be sure of its spin.", "The methods disagree on the spin of Fe⁺: the quartet is lower in ωB97M-V, by up to 0.13 eV. The relaxed Fe⁺ is taken as the sextet in every method."]}, "run_times": ["ωB97X-D3(BJ) relaxations of a neutral species, with its vibrations, and its single points in four functionals and with spin–orbit coupling, and its ions at that structure, its Hartree–Fock orbitals and its dipole in small fields, in PySCF, 3 runs (1 to 2 atoms): 14 to 170 s each on 4 vCPUs (AMD EPYC).", "CCSD(T) in a quadruple-zeta basis, in PySCF, 3 runs (2 atoms): 40 to 126 s each on 8 vCPUs (AMD EPYC, Intel Xeon).", "ωB97X-D3(BJ) relaxations of a cation, with its vibrations, and its single points in four functionals and with spin–orbit coupling, in PySCF, 3 runs (1 to 2 atoms): 10 to 62 s each on 4 vCPUs (AMD EPYC, Intel Xeon).", "ωB97X-D3(BJ) relaxations of an anion, with its vibrations, and its single points in four functionals and with spin–orbit coupling, in PySCF, 3 runs (1 to 2 atoms): 13 to 122 s each on 4 vCPUs (AMD EPYC).", "CCSD(T) in a quadruple-zeta basis, in PySCF, 6 runs (1 atoms): 7 to 33 s each on 4 vCPUs (AMD EPYC)."]}